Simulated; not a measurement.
{"formula": "PrAcS3", "space_group": "Pnma", "property": "band gap", "method": {"name": "HSE06, without phonons or spin–orbit coupling, but for the values that name the coupling", "program": "our DFT code", "known_error": "In our tests on six semiconductors with 4f electrons in the core, HSE06's gap was narrower than the measured one, mostly an edge of absorption, by 0.35 eV on average and by up to 0.6."}, "notes": ["Real 4f levels can lie within the gap, and absorb light below it.", "The remaining notes are on the crystal's structure and ground state.", "Pr is calculated as trivalent, with its 4f electrons held in the core, so their moment and levels are left out. Its PAW file is pslibrary's, regenerated with an added f projector that was set by agreement with VASP.", "The ground state's values with spin–orbit coupling are our DFT code's without it, plus the changes that VASP finds in r²SCAN, since our DFT code can't add it with our PAW files that hold 4f electrons in the core."], "structure": {"cell": {"a": 7.669, "b": 4.227, "c": 16}, "sites": [["Pr", "4c", 0.2321, 0.25, 0.0448], ["Ac", "4c", 0.3555, 0.25, 0.7997], ["S", "4c", 0.1278, 0.25, 0.4392], ["S", "4c", 0.3514, 0.25, 0.2165], ["S", "4c", 0.4884, 0.25, 0.6063]], "relaxed_in": "r²SCAN+rVV10", "starting_structure": "a calculated one from the Alexandria database"}, "values": {"band_gap_eV": 1.87, "gap_type": "direct", "valence_top_at": "Γ", "conduction_bottom_at": "Γ", "least_direct_gap_eV": 1.87, "band_gap_with_spin_orbit_eV": 1.81, "least_direct_gap_with_spin_orbit_eV": 1.81}, "ground_state": {"method": "r²SCAN+rVV10", "program": "our DFT code", "energy_above_hull_meV_per_atom": 0, "band_gap_eV": 1.39, "band_gap_with_spin_orbit_eV": 1.33, "magnetic_order_without_4f_moments": "none"}, "notes_on_the_results": {"notes": ["The gap with spin–orbit coupling is HSE06's, less the 0.06 eV that the coupling takes from the gap in VASP's r²SCAN on this structure. That is only an estimate. The least direct gap with it is estimated in the same way. The coupling can't be added in our DFT code, since our PAW files with 4f electrons in the core are only scalar-relativistic."]}, "run_times": {"this_property": ["Our DFT code, HSE06 single point with band energies (20 atoms, 18 k-points, bands at 6 k-points): 7.3 min on 32 vCPUs (AMD EPYC)."]}}